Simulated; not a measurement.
{"formula": "AgZnAl", "space_group": "Imm2", "property": "plasma frequency and Fermi velocity", "method": {"name": "r²SCAN", "program": "The DFT code and BoltzTraP2 26.3.1", "known_error": "In our tests on 28 metals, its plasma frequencies missed the measured ones by 13% in the median and were mostly too high, most of all in the magnets Fe and FeSn, at 1.7 and 2.6 times the measured."}, "notes": ["BoltzTraP2 interpolated the bands from 638 irreducible k-points. The sums over the Fermi surface are at 300 K, without spin–orbit coupling. The plasma frequency is Drude's, unscreened. All electrons are taken to have one mean free path λ, which isn't calculated. Correlations that make electrons heavier are left out."], "values": {"plasma_frequency_eV": 7.52, "rms_fermi_velocity_1e5_m_per_s": 13.1, "resistivity_times_mean_free_path_1e-16_ohm_m2": 11.8, "lowest_plasma_frequency_eV": 5.07, "highest_plasma_frequency_eV": 8.52, "resistivity_times_mean_free_path_along_best_axis_1e-16_ohm_m2": 9.48, "resistivity_times_mean_free_path_along_worst_axis_1e-16_ohm_m2": 21.5}, "structure": {"cell": {"a": 3.074, "b": 3.787, "c": 8.122}, "sites": [["Ag", "2a", 0, 0, 0], ["Zn", "2a", 0, 0, 0.3327], ["Al", "2a", 0, 0, 0.667]], "relaxed_in": "r²SCAN", "starting_structure": "a calculated one from the Alexandria database"}, "ground_state": {"method": "r²SCAN", "program": "dft", "energy_above_hull_meV_per_atom": 46, "magnetic_order": "none"}, "notes_on_the_results": {"notes": ["The plasma frequency is 8.52 eV along a, 8.45 along b and 5.07 along c, with a root mean square of 7.52. On their own k-mesh, these sums have 0.20 states per eV and atom at the Fermi level.", "The resistivity times λ is 9.48 × 10⁻¹⁶ Ω m² along a, 9.77 along b and 21.5 along c, with a harmonic mean of 11.8.", "The remaining notes are on the crystal's structure and ground state.", "Another structure of this formula, one from Alexandria in space group P3m1, lies 8 meV per atom below the crystal."]}, "run_times": {"this_property": ["r²SCAN single point with band energies, 3 runs (3 atoms, 960 k-points): from 8 s (bands at 320 k-points) to 22 s (bands at 290 k-points) on 4 vCPUs, summing to 41 s.", "BoltzTraP2, band interpolation and Boltzmann transport, 2 runs (3 atoms, 4 bands): 7 s (290 irreducible k-points) and 8 s (638 irreducible k-points) on 4 vCPUs (AMD EPYC).", "Together these used 3.7 vCPU-minutes."]}}